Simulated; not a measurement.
{"formula": "K3Nb3O6(BO3)2", "space_group": "P31m", "property": "spin–orbit splittings at the band edges", "method": {"name": "r²SCAN with spin–orbit coupling", "program": "dft", "known_error": "In our tests on 11 semiconductors with no atom heavier than tellurium, r²SCAN's split-off energies were typically 5% under the measured ones (in Carrier and Wei, arXiv:cond-mat/0403409), while its gaps are usually too narrow, and its spin splittings have had only one test against measurement (Sakano et al., arXiv:1205.3005)."}, "notes": ["The bands, and so the gap, were made self-consistent with spin–orbit coupling, with no atom moved.", "The remaining notes are on the crystal's structure and ground state.", "The gap in r²SCAN is typically 20 to 30% too narrow, by our tests."], "structure": {"cell": {"a": 8.802, "c": 3.954}, "sites": [["K", "3c", 0.4039, 0, 0], ["Nb", "3c", 0.7538, 0, 0.4809], ["B", "2b", "1/3", "2/3", 0.5172], ["O", "3c", 0.1796, 0, 0.5126], ["O", "3c", 0.7379, 0, 0.0157], ["O", "6d", 0.1879, 0.6847, 0.5177]], "relaxed_in": "r²SCAN", "starting_structure": "a calculated one from the Materials Project"}, "values": {"r²SCAN_gap_without_the_coupling_eV": 2.93, "r²SCAN_gap_with_the_coupling_eV": 2.93, "valence_top_at": "A", "conduction_bottom_at": "Γ", "valence_spin_splitting_meV": 0, "valence_spin_splitting_coefficient_α_eV_Å": "under 0.05", "conduction_spin_splitting_meV": 0, "conduction_spin_splitting_coefficient_α_eV_Å": "under 0.05"}, "ground_state": {"method": "r²SCAN", "program": "dft", "energy_above_hull_meV_per_atom": 0, "magnetic_order": "none"}, "notes_on_the_results": {"notes": ["Without the coupling, the valence edge at A has three levels within 43 meV. With it, the second pair of levels there lies 38 meV lower than the first, and the third 48 meV lower. The closest fit to one threefold level has a split-off energy of 13 meV. That doesn't count as a value, since unrelated levels can fit so small an energy by chance.", "Without the coupling, the conduction edge isn't a threefold level that lies clear of the other bands, so it gets no split-off energy.", "Spins at the valence edge: the band's two branches lie within 1 meV of each other. Near A they have no splitting that is linear in k, or one with a coefficient under 0.05 eV Å.", "Spins at the conduction edge: the band's two branches lie within 1 meV of each other. Near Γ they have no splitting that is linear in k, or one with a coefficient under 0.05 eV Å. The fit gives about 0.047, which is too small to be resolved here."]}, "run_times": {"this_property": ["r²SCAN+SOC single point with band energies (20 atoms, 54 k-points, with a search for the band edges over many further k-points): 29 s on 16 vCPUs (AMD EPYC)."]}}